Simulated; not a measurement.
{"fragment": "SiCl4", "formula": "SiCl4", "covered_by": "I*, 10 in the cell, or 6.5 a nm²", "face": "TaSi₂(10-12)", "about": "Part of a network of reactions for the thermal atomic layer deposition of TaSi2 on itself. The slab was cut from the crystal at rev-vdW-DF2's lattice (a = 4.800, c = 6.586 Å), and is 7.6 Å thick, with its lowest 52% of atoms held and Si outermost. In rev-vdW-DF2 it had the lowest surface energy of 24 endings of 6 low-index faces that aren't polar, each in its smallest cell, at chemical potentials midway between those of the film's equilibria with its two neighbouring solids. In rev-vdW-DF2's tests of this slab with Cl, CO and an adatom, a finer k-mesh than the energies' moved an energy of adsorption by up to 0.009 eV (0.6%), a wider cell (where the site was the same) by 0.01 eV (0.7%), and more held layers by 0.06 eV (3.8%), where the percentages are of those energies' mean size.", "method": "Plane-wave PAW DFT in our DFT code. rev-vdW-DF2 made the structures and vibrations, from starts that learned potentials proposed, and r²SCAN+rVV10, optB88-vdW and RPBE are single points on those structures. optB88-vdW is close kin to rev-vdW-DF2, so their agreement shows little. RPBE has no dispersion, so it binds large fragments too weakly, to the slab and to each other. A star marks what is adsorbed. Energies are electronic, with no zero-point energy unless they say so. PET-MAD ran with D3 dispersion. The slab is Ta27Si60, with its lowest 45 atoms held, in a cell of 1.53 nm² by 30 Å, with a dipole correction. Its k-mesh is 2×2 shifted for structures and 3×3 shifted for energies, which are extrapolated from a Gaussian smearing of 0.2 eV. Each energy had a search for lower electronic states. rev-vdW-DF2's also tested for a magnet, and the other methods have spin only where it found one. In a bond or a structure the slab's atoms are marked (s) and the layer's (l), and z is from the slab's highest atom under the layer alone. Atoms count as bonded within 1.22 times the sum of their covalent radii plus 0.1 Å, and hollows of different stacking aren't told apart. Wavenumbers are with the slab held still, so by the reduced mass the stretch of a bond to one of its atoms is too low, by up to about half where that atom is much the lighter. The layer is held still too, so the stretch of a heavy atom's bond to one of its light atoms can be several times too low. The layer's copies are spectators, and whatever the equation names is added to them. Every structure has that same count, which stay whole on the slab but are arranged anew, and its energy is taken against the layer alone, as its own search arranged it, which needn't be the lowest way. What is added can squeeze the spectators into the rest of a small cell, which can cost more than on a wide face at this coverage. Only a metal atom that is added, bare or in a complex, may bond to spectators, and not if one of its ligands is their like. Any other bond to one counts as another species, and so as another step. Whether such a layer would form, or last at a process's temperature, isn't tested here.", "the_layer_alone_in_rev-vdW-DF2": {"copies_by_their_bonds": {"I to 1 Si and 1 Ta": 5, "I to 1 Si": 4, "I to 1 Ta": 1}, "it_rebuilds_the_face": "It moves atoms of the slab by up to about 0.8 Å."}, "known_errors": ["Against 9 binding energies of H, O and small molecules on Ru, Rh and Ir, derived from measurements, the mean absolute error was 0.33 eV (29% of the mean size) in rev-vdW-DF2, 0.49 (43%) in r²SCAN+rVV10, 0.33 (29%) in optB88-vdW and 0.29 (25%) in RPBE. In rev-vdW-DF2, all of them were too strong. RPBE's error is mostly that of NH₃ and two alkanes, which it binds too weakly or not at all. In rev-vdW-DF2, 7 differences between them of over 0.2 eV (0.61 on average) were 25% off, and 100% had the right sign. So rev-vdW-DF2 missed our pass mark (0.2 eV and 25%, with differences under 50% off and 85% right in sign). Trends between faces are barely tested. No measured case had a halogen, a precursor or a large ligand, or was on Mo or a compound.", "That check is of clean faces. Among spectators only two values were checked, water's binding among O on Ru and CO's barrier to burning among O on Rh (with 0.44 of a layer, against the measured 0.5), and the mean absolute error was 0.18 eV (20% of the mean size) in rev-vdW-DF2, 0.33 (37%) in r²SCAN+rVV10, 0.18 (21%) in optB88-vdW and 0.27 (30%) in RPBE. These are too few for a pass.", "A lower arrangement may exist. A fragment that is no step's reactant has seldom had such a start.", "Of 161 random states and tops on covered faces, a search twice as long from another seed found one lower by over 0.1 eV for 29 (18%), by 1.12 eV at most, and only a higher one for 25. It found one for 1 of the 2 that had none.", "In 14 random cases with no spin in the narrower cells, VASP's r²SCAN+rVV10 gave the saddles' heights over their two ends within 0.008 eV of this program's on average (1.0% of their mean size), and 0.04 eV at worst."], "search": "The learned potential PET-MAD relaxed 112 starts, and then 64 changes to the lowest. The starts brought the free molecule down onto the layer or into a hole in it, or took its poses from the clean face, so a lower form may lie behind a barrier. Some were set aside, as two spectators came within bonding distance (5 starts); one of the slab's atoms left its site (1 start). Another learned potential relaxed the lowest again. DFT relaxed 5 of the proposed structures.", "reaction": "SiCl4(g) → SiCl4*", "its_energy_eV": {"covered": {"rev-vdW-DF2": -0.42, "r²SCAN+rVV10": -0.49, "optB88-vdW": -0.51, "RPBE": 0.17, "range": "0.68 eV, 171% of their mean size (0.09 eV without RPBE)", "signs": "differ, but only by RPBE's"}, "clean": {"rev-vdW-DF2": -0.41, "r²SCAN+rVV10": -0.42, "optB88-vdW": -0.52, "RPBE": 0.22}}, "rise_from_the_clean_face_eV": {"rev-vdW-DF2": 0.0, "r²SCAN+rVV10": -0.06, "optB88-vdW": 0.02, "RPBE": -0.06, "range": "0.08 eV, of values near zero (0.08 eV without RPBE)", "signs": "too near zero to tell"}, "in_rev-vdW-DF2": {"bonded": "it lies clear of the slab", "bonded_on_the_clean_face": "no bond to the slab", "bonds_to_the_slab_Å": "none, and the nearest contact is 5.43 Å", "own_bonds_Å": {"Cl1–Si2": 2.03, "Si2–Cl3": 2.04, "Si2–Cl4": 2.03, "Si2–Cl5": 2.04}, "bader_charge_e": -0.03, "bader_charges_e": {"Cl1": -0.71, "Si2": 2.87, "Cl3": -0.73, "Cl4": -0.72, "Cl5": -0.72}, "work_function_eV": {"the_layer_alone": 4.92, "with_it": 4.85}, "wavenumbers_cm-1": "12 17 25 31 33 35 140 140 207 207 208 395 576 584 594", "to_the_nearest_spectators_Å": ["Cl4–I(l) 3.91", "Cl3–I(l) 3.93", "Cl5–I(l) 3.97"], "structure_Å": "Cl1 0.00 0.00 7.46; Si2 -0.03 -0.36 5.46; Cl3 1.57 0.55 4.58; Cl4 -1.75 0.38 4.65; Cl5 0.07 -2.37 5.13; I(l) -1.83 -1.91 1.48; I(l) 0.22 1.42 0.99; I(l) 2.20 -2.26 1.78"}, "doubts": ["Some of these results are doubtful; see the notes after them."], "notes_on_the_results": {"doubts": ["SiCl4*, with the layer, moves an atom of the slab by about 0.89 Å, so it doesn't simply lie on the face as that was cut.", "In rev-vdW-DF2 1 of 5 starts of SiCl4* didn't stay as they were. The lowest of those bonded to a spectator, or changed or pushed off one, 0.02 eV above the given state."]}, "run_times": ["a search for a fragment's layers with the learned potential PET-MAD (103 atoms): 1,424 s on 16 vCPUs (AMD EPYC).", "anneals by molecular dynamics, and relaxations with a learned potential, and not DFT (97 atoms): 120 s on one shared H100.", "relaxations with a learned potential, and not DFT, 2 runs (97 to 102 atoms): 1 to 2 s each on one shared H100.", "rev-vdW-DF2 relaxation of a slab in our DFT code, 10 runs (97 to 102 atoms): 125 to 440 s each on 16 vCPUs (AMD EPYC, Intel Xeon).", "rev-vdW-DF2 single point on a slab in our DFT code, with a search for lower electronic states, 4 runs (97 to 102 atoms): 55 to 667 s each on 16 vCPUs (AMD EPYC, Intel Xeon).", "a search for a fragment's poses with the learned potential PET-MAD (92 atoms): 596 s on 16 vCPUs (AMD EPYC).", "a search for a fragment's poses among spectators with the learned potential PET-MAD (102 atoms): 655 s on 16 vCPUs (AMD EPYC).", "r²SCAN+rVV10 single point on a slab in our DFT code, with a search for lower electronic states, 2 runs (97 to 102 atoms): 277 to 416 s each on 16 vCPUs (AMD EPYC, Intel Xeon).", "optB88-vdW single point on a slab in our DFT code, with a search for lower electronic states, 2 runs (97 to 102 atoms): 95 to 152 s each on 16 vCPUs (AMD EPYC, Intel Xeon).", "RPBE single point on a slab in our DFT code, with a search for lower electronic states, 2 runs (97 to 102 atoms): 64 to 183 s each on 16 vCPUs (AMD EPYC, Intel Xeon).", "rev-vdW-DF2 force constants of an adsorbate by finite differences in our DFT code (102 atoms): 771 s on 16 vCPUs (AMD EPYC)."]}